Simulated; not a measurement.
{"formula": "Pd8InSi2", "space_group": "C2/m", "property": "orbital make-up of the electronic states", "method": {"name": "r²SCAN, with Löwdin's projections of the states", "program": "our DFT code", "known_error": "In our tests on 61 crystals, our DFT code and VASP agreed within 0.05 eV on a centre and 1 point on a share nine times in ten, but another choice of orbitals often changes a share by 10 to 60% of itself, and typically moves a centre by 0.1 eV, or by 0.3 for an early metal's d and 0.7 for a metal's p."}, "notes": ["Our DFT code projects the states on free atoms' orbitals, made orthogonal by Löwdin's method, and our own script averages over energy, so counts and shares are approximate.", "A shell's centre is the mean energy of the middle 80% of its filled states, over all its element's atoms, and its marks are the means around their 10% and 90% points. Its count includes its share of the bonds, so a formally empty shell has one too.", "Energies are from the Fermi level, and states are counted down to −12 eV, or −17 for In 5s, In 5p and Si 3p. A shell may have gaps between its marks, so its centre is a mean and needn't be a level. Weight in a distant band can pull a mark far out, and the centre too.", "Densities of states are of both spins, and are converged to about 5%, except beside narrow peaks and in dips. Those at the Fermi level are averaged over about 0.1 eV, so beside a steep edge they take in its tail.", "The rest of the states lies in shells that aren't named, such as most elements' outer s, or in no orbital, as between the atoms. Most metals' empty p shells aren't projected on, so their neighbours' counts and shares take in part of that weight.", "These states are calculated without spin–orbit coupling, which would split In 5p."], "values": {"filled_shells": {"Pd 4d": {"electrons_per_atom": 9.3, "centre_eV": -3.06, "lower_mark_eV": -5.1, "upper_mark_eV": -1.3}, "In 5s": {"electrons_per_atom": 1.2, "centre_eV": -6.18, "lower_mark_eV": -7.4, "upper_mark_eV": -1.4}, "In 5p": {"electrons_per_atom": 2.0, "centre_eV": -3.39, "lower_mark_eV": -5.7, "upper_mark_eV": -0.6}, "Si 3p": {"electrons_per_atom": 2.6, "centre_eV": -4.56, "lower_mark_eV": -6.2, "upper_mark_eV": -0.9}}, "states_at_the_fermi_level_per_eV_per_atom": 0.36, "mean_states_per_eV_per_atom_in_ranges_from_the_fermi_level": {"−1.5 to 0 eV": 0.72, "−0.3 to 0 eV": 0.35, "0 to 0.3 eV": 0.35, "0 to 1.5 eV": 0.3}, "shares_at_the_fermi_level_percent": {"Pd 4d": 46, "Si 3p": 22, "In 5p": 10, "In 5s": 2, "the rest": 20}, "states_at_the_fermi_level_per_eV_per_atom_of_its_element": {"Pd 4d": 0.23, "In 5s": 0.089, "In 5p": 0.4, "Si 3p": 0.43}}, "structure": {"cell": {"a": 7.326, "b": 10.812, "c": 4.451, "beta": 105.73}, "sites": [["Pd", "4g", 0, 0.2456, 0], ["Pd", "4i", 0.3861, 0, 0.1892], ["Pd", "8j", 0.1975, 0.1292, 0.5889], ["In", "2a", 0, 0, 0], ["Si", "4h", 0, 0.3203, 0.5]], "relaxed_in": "r²SCAN", "starting_structure": "a calculated one from the Alexandria database"}, "ground_state": {"method": "r²SCAN", "program": "our DFT code", "energy_above_hull_meV_per_atom": 53, "magnetic_order": "none"}, "notes_on_the_results": {"notes": ["Within 1.5 eV of the Fermi level the density of states, per eV and atom and averaged over about 0.1 eV, is highest (1.61) at the lower end of that range. Within 1.5 eV of the Fermi level it is lowest (0.23) at the upper end of that range."]}, "run_times": {"this_property": ["Our DFT code, r²SCAN single point with density of states (11 atoms, 288 k-points, 1,815-point k-mesh for the density of states): 41 s on 16 vCPUs (Intel Xeon)."]}}